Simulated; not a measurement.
{"formula": "Zr3NiO", "space_group": "Cmcm", "property": "shifts of the vibrations at Γ with pressure", "method": {"name": "harmonic modes at Γ, from force constants by perturbation theory in r²SCAN, in cells with 2% less and more volume, with the shape and atoms relaxed", "program": "The DFT code, with our own scripts for the modes and their slopes", "known_error": "In our only test on a metal, Sb, the slope was nearly twice the measured one, while in 14 insulators without moments, half of 62 measured slopes, all under 10 cm⁻¹ per GPa, were met within 0.4."}, "notes": ["A Grüneisen parameter is −d ln ν/d ln V, and a slope is that times the frequency over the bulk modulus, both at zero pressure and 0 K.", "In our tests, two codes' Grüneisen parameters differed by up to 0.15 for lines above 170 cm⁻¹, and mostly by up to 0.4 for those from 90 to 150, and none under 90 was compared. For a line near 90 cm⁻¹ that pressure softens fast, they were −5.9 and −4.4.", "In our tests on 20 non-magnetic metals in r²SCAN, 1.5 times the k-points along each axis changed the highest line's Grüneisen parameter by 3% or less in 18, and by 10 and 14% in the other two.", "The k-points can move a metal's low modes far: in our tests a denser mesh raised one by half in one metal, and made a large imaginary one real in another."], "caution": "Some of these results are doubtful; see the notes after them.", "values": {"highest_mode_slope_cm-1_per_GPa": 4.6, "highest_mode_gruneisen_parameter": 1.77, "least_gruneisen_parameter_of_modes_from_50_cm-1": 1.0, "modes": [{"frequency_cm-1": 89, "symmetry": "B1u", "allowed_in": "infrared", "gruneisen_parameter": 1.0, "slope_cm-1_per_GPa": 0.6, "kinetic_energy_and_motion": "Zr 86%"}, {"frequency_cm-1": 113, "symmetry": "Au", "allowed_in": "neither Raman nor infrared", "gruneisen_parameter": 1.0, "slope_cm-1_per_GPa": 0.7, "kinetic_energy_and_motion": "Zr 95%"}, {"frequency_cm-1": 114, "symmetry": "B3g", "allowed_in": "Raman", "gruneisen_parameter": 2.0, "slope_cm-1_per_GPa": 1.4, "kinetic_energy_and_motion": "Zr 71%, Ni 29%"}, {"frequency_cm-1": 124, "symmetry": "Ag", "allowed_in": "Raman", "gruneisen_parameter": 1.4, "slope_cm-1_per_GPa": 1.1, "kinetic_energy_and_motion": "Zr 72%, Ni 28%"}, {"frequency_cm-1": 124, "symmetry": "B1g", "allowed_in": "Raman", "gruneisen_parameter": 1.3, "slope_cm-1_per_GPa": 1.0, "kinetic_energy_and_motion": "Zr 65%, Ni 35%"}, {"frequency_cm-1": 133, "symmetry": "B2g", "allowed_in": "Raman", "gruneisen_parameter": 2.3, "slope_cm-1_per_GPa": 1.9, "kinetic_energy_and_motion": "Zr 100%"}, {"frequency_cm-1": 144, "symmetry": "B1g", "allowed_in": "Raman", "gruneisen_parameter": 1.9, "slope_cm-1_per_GPa": 1.7, "kinetic_energy_and_motion": "Zr 81%, Ni 19%"}, {"frequency_cm-1": 160, "symmetry": "B2u", "allowed_in": "infrared", "gruneisen_parameter": 1.2, "slope_cm-1_per_GPa": 1.2, "kinetic_energy_and_motion": "Ni 50%, Zr 48%"}, {"frequency_cm-1": 161, "symmetry": "Ag", "allowed_in": "Raman", "gruneisen_parameter": 1.3, "slope_cm-1_per_GPa": 1.3, "kinetic_energy_and_motion": "Zr 57%, Ni 43%"}, {"frequency_cm-1": 167, "symmetry": "B3g", "allowed_in": "Raman", "gruneisen_parameter": 2.4, "slope_cm-1_per_GPa": 2.5, "kinetic_energy_and_motion": "Ni 70%, Zr 30%"}, {"frequency_cm-1": 168, "symmetry": "B3u", "allowed_in": "infrared", "gruneisen_parameter": 1.9, "slope_cm-1_per_GPa": 2.0, "kinetic_energy_and_motion": "Ni 82%, Zr 18%"}, {"frequency_cm-1": 175, "symmetry": "B3g", "allowed_in": "Raman", "gruneisen_parameter": 1.84, "slope_cm-1_per_GPa": 2.0, "kinetic_energy_and_motion": "Zr 100%"}, {"frequency_cm-1": 177, "symmetry": "B1u", "allowed_in": "infrared", "gruneisen_parameter": 1.15, "slope_cm-1_per_GPa": 1.3, "kinetic_energy_and_motion": "Zr 55%, Ni 42%"}, {"frequency_cm-1": 180, "symmetry": "B2u", "allowed_in": "infrared", "gruneisen_parameter": 1.87, "slope_cm-1_per_GPa": 2.1, "kinetic_energy_and_motion": "Zr 75%, Ni 24%"}, {"frequency_cm-1": 186, "symmetry": "B1g", "allowed_in": "Raman", "gruneisen_parameter": 1.67, "slope_cm-1_per_GPa": 1.9, "kinetic_energy_and_motion": "Zr 54%, Ni 46%"}, {"frequency_cm-1": 187, "symmetry": "B2u", "allowed_in": "infrared", "gruneisen_parameter": 1.54, "slope_cm-1_per_GPa": 1.8, "kinetic_energy_and_motion": "Zr 91%"}, {"frequency_cm-1": 193, "symmetry": "B3u", "allowed_in": "infrared", "gruneisen_parameter": 1.17, "slope_cm-1_per_GPa": 1.4, "kinetic_energy_and_motion": "Zr 99%"}, {"frequency_cm-1": 200, "symmetry": "Ag", "allowed_in": "Raman", "gruneisen_parameter": 2.14, "slope_cm-1_per_GPa": 2.6, "kinetic_energy_and_motion": "Zr 72%, Ni 28%"}, {"frequency_cm-1": 203, "symmetry": "B1u", "allowed_in": "infrared", "gruneisen_parameter": 1.81, "slope_cm-1_per_GPa": 2.3, "kinetic_energy_and_motion": "Zr 66%, Ni 32%"}, {"frequency_cm-1": 215, "symmetry": "Ag", "allowed_in": "Raman", "gruneisen_parameter": 1.53, "slope_cm-1_per_GPa": 2.0, "kinetic_energy_and_motion": "Zr 98%"}, {"frequency_cm-1": 225, "symmetry": "B3g", "allowed_in": "Raman", "gruneisen_parameter": 1.71, "slope_cm-1_per_GPa": 2.4, "kinetic_energy_and_motion": "Zr 100%"}, {"frequency_cm-1": 376, "symmetry": "B1u", "allowed_in": "infrared", "gruneisen_parameter": 2.65, "slope_cm-1_per_GPa": 6.2, "kinetic_energy_and_motion": "O 90%; stretches Zr–O"}, {"frequency_cm-1": 378, "symmetry": "B2u", "allowed_in": "infrared", "gruneisen_parameter": 2.52, "slope_cm-1_per_GPa": 5.9, "kinetic_energy_and_motion": "O 96%; stretches Zr–O"}, {"frequency_cm-1": 407, "symmetry": "Au", "allowed_in": "neither Raman nor infrared", "gruneisen_parameter": 2.01, "slope_cm-1_per_GPa": 5.1, "kinetic_energy_and_motion": "O 95%; stretches Zr–O"}, {"frequency_cm-1": 412, "symmetry": "B1u", "allowed_in": "infrared", "gruneisen_parameter": 1.78, "slope_cm-1_per_GPa": 4.5, "kinetic_energy_and_motion": "O 95%; stretches Zr–O"}, {"frequency_cm-1": 413, "symmetry": "B3u", "allowed_in": "infrared", "gruneisen_parameter": 1.97, "slope_cm-1_per_GPa": 5.0, "kinetic_energy_and_motion": "O 95%; stretches Zr–O"}, {"frequency_cm-1": 419, "symmetry": "B2u", "allowed_in": "infrared", "gruneisen_parameter": 1.77, "slope_cm-1_per_GPa": 4.6, "kinetic_energy_and_motion": "O 95%; stretches Zr–O"}], "bulk_modulus_GPa": 161, "percent_change_of_axes_for_1_percent_of_volume": {"a": 0.31, "b": 0.35, "c": 0.34}}, "structure": {"cell": {"a": 3.334, "b": 10.944, "c": 8.79}, "sites": [["Zr", "4c", 0, 0.0658, 0.25], ["Zr", "8f", 0, 0.3649, 0.0595], ["Ni", "4c", 0, 0.7558, 0.25], ["O", "4a", 0, 0, 0]], "relaxed_in": "r²SCAN", "starting_structure": "a calculated one from the Materials Project"}, "ground_state": {"method": "r²SCAN", "program": "dft", "energy_above_hull_meV_per_atom": 0, "magnetic_order": "none"}, "notes_on_the_results": {"notes": ["If it's really a metal, free electrons largely hide the infrared lines.", "A separate calculation of its harmonic spectrum, by frozen waves, found no imaginary mode at its own wavevectors."]}, "run_times": {"this_property": ["r²SCAN relaxation in a fixed cell, 6 runs (10 atoms, 600 k-points): from 13 s (1 step) to 24 s (4 steps) on 16 vCPUs (AMD EPYC), summing to 1.9 min.", "r²SCAN DFPT Γ-point phonons with their ground state, 3 runs (10 atoms, 600 k-points): 14 to 19 min each on 16 vCPUs (AMD EPYC), summing to 52 min.", "Together these used 14 vCPU-hours."]}}